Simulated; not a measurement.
{"formula": "AlGeTe", "space_group": "R-3m", "property": "Seebeck coefficient against doping and temperature", "of": {"carriers": "electrons"}, "method": {"name": "Boltzmann equation at a constant relaxation time, on HSE06's bands with spin–orbit coupling, as our own script fitted them to its levels and r²SCAN's", "program": "The DFT code and BoltzTraP2 26.3.1", "known_error": "In our tests on 16 doped crystals with gaps under 1 eV in r²SCAN, it missed 66 measured coefficients by 20 μV/K in the median, and nine in ten by under 70. Our checks add no k-points between the lines that a note describes, so a value can occasionally be off by several times what they show, above all where many bands cross near an edge, as in a supercell."}, "notes": ["Each mass is that of one parabolic band with as many electrons and the same conductivity or Seebeck coefficient.", "The values without an axis are for grains of all orientations side by side.", "While one sign of carrier conducts, the coefficient depends on how the relaxation time changes with energy, and not on its length. The second set of values has scattering in proportion to the density of states, which in doped crystals missed measurements by more, nearly always falling short, and sometimes had the wrong sign.", "The highest power factor is sought among the dopings of 10¹⁷ to 10²¹ per cm³ that give the coefficient the carriers' own sign, and leave the Fermi level within 0.5 eV of the gap.", "Doping only moves the Fermi level in the static crystal's bands, which is crude at 10²¹ per cm³. Phonon drag and polarons are left out, and whether the crystal can be so doped or so heated isn't calculated.", "The remaining notes are on the crystal's structure and ground state.", "Without spin–orbit coupling, a narrow gap in r²SCAN+rVV10 of a compound of Sb, Te, Hg or Tl can be too wide as well as too narrow."], "values": {"net_doping_per_cm3": [1e+18, 1e+19, 1e+20, 1e+21], "seebeck_coefficient_microvolt_per_K": {"300 K": [-273, -158, -101, -38], "600 K": [-488, -310, -176, -73], "900 K": [-603, -410, -238, -108]}, "seebeck_coefficient_with_scattering_by_density_of_states_microvolt_per_K": {"300 K": [-185, -30, 20, -12], "600 K": [-319, -134, -4, -14], "900 K": [-418, -224, -60, -16]}, "seebeck_coefficient_by_axis_microvolt_per_K": {"a": {"300 K": [-270, -149, -94, -36], "600 K": [-476, -298, -168, -74], "900 K": [-595, -402, -233, -113]}, "c": {"300 K": [-312, -253, -129, -45], "600 K": [-570, -383, -208, -72], "900 K": [-644, -449, -259, -93]}}, "conductivity_over_relaxation_time_1e18_per_ohm_m_s": {"300 K": [0.25, 2.1, 13, 68], "600 K": [0.15, 1.4, 11, 65], "900 K": [0.1, 1.0, 8.9, 61]}, "conductivity_over_relaxation_time_by_axis_1e18_per_ohm_m_s": {"a": {"300 K": [0.35, 2.8, 15, 77], "600 K": [0.19, 1.8, 13, 75], "900 K": [0.13, 1.3, 11, 72]}, "c": {"300 K": [0.053, 0.52, 6.9, 50], "600 K": [0.058, 0.59, 6.0, 46], "900 K": [0.054, 0.54, 5.3, 41]}}, "undoped_seebeck_coefficient_microvolt_per_K": {"600 K": -404, "900 K": -214}, "undoped_seebeck_coefficient_with_scattering_by_density_of_states_microvolt_per_K": {"600 K": -755, "900 K": -327}, "undoped_seebeck_coefficient_by_axis_microvolt_per_K": {"a": {"600 K": -890, "900 K": -582}, "c": {"600 K": 580, "900 K": 374}}, "undoped_conductivity_over_relaxation_time_1e18_per_ohm_m_s": {"600 K": 3.1e-05, "900 K": 0.0031}, "undoped_conductivity_over_relaxation_time_by_axis_1e18_per_ohm_m_s": {"a": {"600 K": 3.1e-05, "900 K": 0.0029}, "c": {"600 K": 3.1e-05, "900 K": 0.0036}}, "undoped_carriers_of_each_sign_per_cm3": {"600 K": 140000000000000.0, "900 K": 1.8e+16}, "fermi_level_above_the_conduction_band_bottom_eV": {"300 K": [0.0, 0.08, 0.19, 0.4], "600 K": [-0.12, 0.01, 0.15, 0.39], "900 K": [-0.28, -0.1, 0.09, 0.36]}, "conductivity_mass_in_electron_masses": {"300 K": [0.11, 0.14, 0.22, 0.41], "600 K": [0.19, 0.2, 0.26, 0.43], "900 K": [0.27, 0.28, 0.32, 0.46]}, "seebeck_mass_in_electron_masses": {"300 K": [0.18, 0.3, 0.78, 1.3], "600 K": [0.48, 0.55, 0.83, 1.3], "900 K": [0.78, 0.81, 0.95, 1.3]}, "highest_power_factor_over_relaxation_time_1e10_W_per_m_K2_s": {"300 K": 13, "600 K": 37, "900 K": 72}, "doping_at_that_power_factor_per_cm3": {"300 K": 1e+20, "600 K": 4e+20, "900 K": 9e+20}, "seebeck_coefficient_at_that_power_factor_microvolt_per_K": {"300 K": -102, "600 K": -112, "900 K": -113}, "gap_of_these_bands_eV": 1.19}, "structure": {"cell": {"a": 4.055, "c": 35.526}, "sites": [["Al", "6c", 0, 0, 0.2472], ["Ge", "6c", 0, 0, 0.1782], ["Te", "6c", 0, 0, 0.3839]], "relaxed_in": "r²SCAN+rVV10", "starting_structure": "a calculated one, made by putting other elements into a structure from the Materials Project or the Crystallography Open Database and relaxing it with the learned potential PET-OMat"}, "ground_state": {"method": "r²SCAN+rVV10", "program": "dft", "energy_above_hull_meV_per_atom": 0, "magnetic_order": "none"}, "notes_on_the_results": {"notes": ["The bands are r²SCAN's, corrected by a fit to HSE06's own levels at 40 k-points. Near the edges the fit misses a point that is left out of it by about 1 meV, on average.", "The bands have a gap of 1.19 eV, against a gap of 0.85 eV in r²SCAN with spin–orbit coupling.", "Within 0.3 eV of their bottom, the conduction bands have minima at the zone-boundary point k = (0, 0, 1.5) (one valley) and at a point near k = (0, 0.46, 0.56) (6 valleys, 0.14 eV higher). Here k is in the reciprocal axes of the conventional cell. Valleys with a barrier of under 15 meV between them count as one. Where two bands cross, the interpolation can make the crossing look like a valley.", "The sums count the calculated bands' states within 1.2 eV of the band edges, with BoltzTraP2's limit on the Fermi function's argument (fd._FD_XMAX) set to 60. For the second set, our script finds the mean squared velocity at each energy in bins of 0.005 meV, on up to eight randomly shifted k-meshes.", "BoltzTraP2 interpolated the bands from 774 k-points that symmetry leaves distinct, and misses further points near the edges by about 1 meV. The crystal's lattice planes lie up to 11.8 Å apart, so each k-point near a band edge was put on a line of 16 across the zone, at right angles to those planes. As a check, the sums were repeated with lines of half as many, and with a Fourier series that is smoother from one line to the next, each time with other random shifts. That changes the given tables of Seebeck coefficients and conductivities by 4% or less, with a coefficient's size taken as at least 86 μV/K and at most 500.", "The undoped values hang on the gap, and the coefficient above all on the assumption that electrons and holes have the same relaxation time. At 600 and 900 K they hold only for a perfect crystal, since a real one's defects can outnumber so few carriers. At 300 K so few carriers cross the gap that they aren't given."]}, "run_times": {"this_property": ["r²SCAN single point, 2 runs (6 atoms): 5 s (64 k-points) and 9 s (338 k-points) on 4 vCPUs.", "r²SCAN single point with band energies, 2 runs (6 atoms, 128 k-points): 6 s (bands at 3 k-points) and 12 s (bands at 88 k-points) on 4 vCPUs (AMD EPYC).", "r²SCAN+SOC single point with band energies, 4 runs (6 atoms, 98 k-points): from 8 s (bands at 30 k-points) to 12 s (bands at 76 k-points) on 16 vCPUs (AMD EPYC), summing to 41 s.", "r²SCAN+SOC single point with band energies, 2 runs (6 atoms, 98 k-points): 15 s (bands at 8 k-points) and 16 s (bands at 16 k-points) on 4 vCPUs (AMD EPYC).", "Gaussian-process model of a hybrid's correction to the bands, 3 runs: 1 s each on 4 vCPUs (AMD EPYC), summing to 3 s.", "HSE06+SOC single point with band energies, 2 runs (6 atoms, 49 k-points, light settings): 62 s (bands at 14 k-points) and 79 s (bands at 18 k-points) on 16 vCPUs (AMD EPYC).", "r²SCAN+SOC single point with band energies, 4 runs (6 atoms, 98 k-points): from 19 s to 24 s (both of those: bands at 152 k-points) on 16 vCPUs (Intel Xeon), summing to 85 s.", "BoltzTraP2, band interpolation and Boltzmann transport, 3 runs (6 atoms, 7 bands): from 31 s to 49 s (both of those: 774 irreducible k-points) on 4 vCPUs (AMD EPYC), summing to 1.9 min.", "BoltzTraP2, band interpolation and search for valleys (6 atoms, 7 bands, 173 irreducible k-points): 14 s on 4 vCPUs (AMD EPYC).", "Together these used 84 vCPU-minutes."]}}